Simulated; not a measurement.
{"series": "Ions by the loss of H from MCpH2, in the gas", "what_changes": "the central atom, M", "about": "These values are gathered from the members' own records, and the series may have further members that aren't given here. A pair of members is compared in the methods that have both. The methods disagree on it if two put it in opposite orders, each by more than any stated margin, and it's otherwise too close to tell if one is within that margin. Signs are counted likewise. A percentage is null where the mean size is within the margin. Agreement between methods doesn't show that they're right.", "quantities": [{"quantity": "the threshold at 0 K of dissociative attachment, with the electron on what is lost, in eV", "methods_and_checks": ["A threshold is the least energy that an electron has to bring for the parts at rest, with no barrier or resonance calculated, and a negative one means that the step gives out energy. Single points in PySCF, in a triple-zeta basis with diffuse functions (quadruple zeta for CCSD(T)), on ωB97X-D3(BJ) structures, with a shared spin–orbit shift and, unless the value is vertical, zero-point energy. A member may never have been made. Each ion has the lowest form that any start reached. Other isomers weren't searched for, and may lie lower. Thresholds of attachment aren't checked against measurements."], "members": [{"member": "e⁻ + TiCpH2 → TiCpH + H⁻", "ωB97M-V": 1.66, "PBE0-D3(BJ)": 1.73, "r²SCAN-D4": 1.77, "B2GP-PLYP-D3(BJ)": 1.87, "CCSD(T)": 1.81}, {"member": "e⁻ + ZrCpH2 → ZrCpH + H⁻", "ωB97M-V": 2.27, "PBE0-D3(BJ)": 2.25, "r²SCAN-D4": 2.19, "B2GP-PLYP-D3(BJ)": 2.39, "CCSD(T)": 2.26}, {"member": "e⁻ + HfCpH2 → HfCpH + H⁻", "note": "The methods disagree on the spin of HfCpH: the triplet is lower in r²SCAN-D4, by up to 0.05 eV. The relaxed HfCpH is taken as the singlet in every method. In ωB97M-V, HfCpH is a mixture of spins (⟨S²⟩ is 0.52, against 0.00 for a pure singlet), and no energy is corrected for that. Its own record has more doubts.", "ωB97M-V": 2.34, "PBE0-D3(BJ)": 2.47, "r²SCAN-D4": 2.47, "B2GP-PLYP-D3(BJ)": 2.59, "CCSD(T)": 2.4}, {"member": "e⁻ + MoCpH2 → MoCpH + H⁻", "note": "The quintet of MoCpH lies too close to its triplet to be sure of its spin.", "ωB97M-V": 2.05, "PBE0-D3(BJ)": 2.13, "r²SCAN-D4": 2.15, "B2GP-PLYP-D3(BJ)": 2.14, "CCSD(T)": 2.02}, {"member": "e⁻ + WCpH2 → WCpH + H⁻", "note": "The methods disagree on the spin of WCpH2: the doublet is lower in B2GP-PLYP-D3(BJ), by up to 0.05 eV. The relaxed WCpH2 is taken as the quartet in every method. ", "ωB97M-V": 2.35, "PBE0-D3(BJ)": 2.35, "r²SCAN-D4": 2.32, "B2GP-PLYP-D3(BJ)": 2.34, "CCSD(T)": 2.24}, {"member": "e⁻ + AlCpH2 → AlCpH + H⁻", "ωB97M-V": 2.64, "PBE0-D3(BJ)": 2.56, "r²SCAN-D4": 2.5, "B2GP-PLYP-D3(BJ)": 2.76, "CCSD(T)": 2.64}, {"member": "e⁻ + SiCpH2 → SiCpH + H⁻", "ωB97M-V": 1.28, "PBE0-D3(BJ)": 1.59, "r²SCAN-D4": 1.67, "B2GP-PLYP-D3(BJ)": 1.63, "CCSD(T)": 1.49}], "agreement": {"margin": 0.05, "all methods": {"on_each_member's_sign": {"agree": 7, "disagree": 0}, "on_each_pair's_order": {"agree": 17, "disagree": 0, "too_close_to_tell": 4}}, "PBE0-D3(BJ) against ωB97M-V": {"on_each_member's_sign": {"agree": 7, "disagree": 0}, "on_each_pair's_order": {"agree": 20, "disagree": 0, "too_close_to_tell": 1}, "mean_difference": 0.07, "mean_absolute_difference_as_percent_of_the_mean_size": 4.7, "mean_absolute_difference_in_changes_between_members_as_percent_of_their_mean_size": 27.0}, "r²SCAN-D4 against ωB97M-V": {"on_each_member's_sign": {"agree": 7, "disagree": 0}, "on_each_pair's_order": {"agree": 18, "disagree": 0, "too_close_to_tell": 3}, "mean_difference": 0.0686, "mean_absolute_difference_as_percent_of_the_mean_size": 6.7, "mean_absolute_difference_in_changes_between_members_as_percent_of_their_mean_size": 37.4}, "B2GP-PLYP-D3(BJ) against ωB97M-V": {"on_each_member's_sign": {"agree": 7, "disagree": 0}, "on_each_pair's_order": {"agree": 19, "disagree": 0, "too_close_to_tell": 2}, "mean_difference": 0.161, "mean_absolute_difference_as_percent_of_the_mean_size": 7.9, "mean_absolute_difference_in_changes_between_members_as_percent_of_their_mean_size": 25.9}, "CCSD(T) against ωB97M-V": {"on_each_member's_sign": {"agree": 7, "disagree": 0}, "on_each_pair's_order": {"agree": 19, "disagree": 0, "too_close_to_tell": 2}, "mean_difference": 0.0386, "mean_absolute_difference_as_percent_of_the_mean_size": 3.9, "mean_absolute_difference_in_changes_between_members_as_percent_of_their_mean_size": 24.2}}}, {"quantity": "the threshold at 0 K of dissociative ionisation, in eV", "methods_and_checks": ["A threshold is the least energy that an electron has to bring for the parts at rest, with no barrier or resonance calculated, and a negative one means that the step gives out energy. Single points in PySCF, in a triple-zeta basis with diffuse functions (quadruple zeta for CCSD(T)), on ωB97X-D3(BJ) structures, with a shared spin–orbit shift and, unless the value is vertical, zero-point energy. A member may never have been made. Each ion has the lowest form that any start reached. Other isomers weren't searched for, and may lie lower. The check that follows covers only the members that are marked as within it. On 16 measured thresholds of dissociative ionisation (of halomethanes, three hydrides and three carbonyls), ωB97M-V is off by a mean of 0.25 eV (2.1%), which passes the limit of 3% that was set beforehand, as do its trends."], "members": [{"member": "e⁻ + TiCpH2 → TiCpH⁺ + H + 2 e⁻", "ωB97M-V": 9.04, "PBE0-D3(BJ)": 8.89, "r²SCAN-D4": 8.99, "B2GP-PLYP-D3(BJ)": 8.97, "CCSD(T)": 9.16}, {"member": "e⁻ + ZrCpH2 → ZrCpH⁺ + H + 2 e⁻", "ωB97M-V": 8.98, "PBE0-D3(BJ)": 8.79, "r²SCAN-D4": 8.88, "B2GP-PLYP-D3(BJ)": 8.89, "CCSD(T)": 9.02}, {"member": "e⁻ + HfCpH2 → HfCpH⁺ + H + 2 e⁻", "ωB97M-V": 9.34, "PBE0-D3(BJ)": 9.15, "r²SCAN-D4": 9.27, "B2GP-PLYP-D3(BJ)": 9.23, "CCSD(T)": 9.37}, {"member": "e⁻ + MoCpH2 → MoCpH⁺ + H + 2 e⁻", "ωB97M-V": 9.14, "PBE0-D3(BJ)": 8.98, "r²SCAN-D4": 9.08, "B2GP-PLYP-D3(BJ)": 8.99, "CCSD(T)": 9.15}, {"member": "e⁻ + WCpH2 → WCpH⁺ + H + 2 e⁻", "note": "The methods disagree on the spin of WCpH2: the doublet is lower in B2GP-PLYP-D3(BJ), by up to 0.05 eV. The relaxed WCpH2 is taken as the quartet in every method. ", "ωB97M-V": 9.42, "PBE0-D3(BJ)": 9.2, "r²SCAN-D4": 9.27, "B2GP-PLYP-D3(BJ)": 9.2, "CCSD(T)": 9.32}, {"member": "e⁻ + AlCpH2 → AlCpH⁺ + H + 2 e⁻", "ωB97M-V": 8.64, "PBE0-D3(BJ)": 8.56, "r²SCAN-D4": 8.65, "B2GP-PLYP-D3(BJ)": 8.59, "CCSD(T)": 8.72}, {"member": "e⁻ + SiCpH2 → SiCpH⁺ (rearranged) + H + 2 e⁻", "note": "SiCpH⁺ has 1 new Si–C contact at a bonding distance (2.08 Å). So this value isn't comparable with an intact ion's.", "ωB97M-V": 9.46, "PBE0-D3(BJ)": 9.45, "r²SCAN-D4": 9.58, "B2GP-PLYP-D3(BJ)": 9.58, "CCSD(T)": 9.72}], "agreement": {"margin": 0.05, "all methods": {"on_each_member's_sign": {"agree": 7, "disagree": 0}, "on_each_pair's_order": {"agree": 18, "disagree": 0, "too_close_to_tell": 3}}, "PBE0-D3(BJ) against ωB97M-V": {"on_each_member's_sign": {"agree": 7, "disagree": 0}, "on_each_pair's_order": {"agree": 19, "disagree": 0, "too_close_to_tell": 2}, "mean_difference": -0.143, "mean_absolute_difference_as_percent_of_the_mean_size": 1.6, "mean_absolute_difference_in_changes_between_members_as_percent_of_their_mean_size": 24.5}, "r²SCAN-D4 against ωB97M-V": {"on_each_member's_sign": {"agree": 7, "disagree": 0}, "on_each_pair's_order": {"agree": 19, "disagree": 0, "too_close_to_tell": 2}, "mean_difference": -0.0429, "mean_absolute_difference_as_percent_of_the_mean_size": 0.9, "mean_absolute_difference_in_changes_between_members_as_percent_of_their_mean_size": 28.8}, "B2GP-PLYP-D3(BJ) against ωB97M-V": {"on_each_member's_sign": {"agree": 7, "disagree": 0}, "on_each_pair's_order": {"agree": 18, "disagree": 0, "too_close_to_tell": 3}, "mean_difference": -0.0814, "mean_absolute_difference_as_percent_of_the_mean_size": 1.3, "mean_absolute_difference_in_changes_between_members_as_percent_of_their_mean_size": 34.6}, "CCSD(T) against ωB97M-V": {"on_each_member's_sign": {"agree": 7, "disagree": 0}, "on_each_pair's_order": {"agree": 18, "disagree": 0, "too_close_to_tell": 3}, "mean_difference": 0.0629, "mean_absolute_difference_as_percent_of_the_mean_size": 1.0, "mean_absolute_difference_in_changes_between_members_as_percent_of_their_mean_size": 37.1}}}, {"quantity": "the threshold at 0 K of dissociative attachment, with the electron on what remains, in eV", "methods_and_checks": ["A threshold is the least energy that an electron has to bring for the parts at rest, with no barrier or resonance calculated, and a negative one means that the step gives out energy. Single points in PySCF, in a triple-zeta basis with diffuse functions (quadruple zeta for CCSD(T)), on ωB97X-D3(BJ) structures, with a shared spin–orbit shift and, unless the value is vertical, zero-point energy. A member may never have been made. Each ion has the lowest form that any start reached. Other isomers weren't searched for, and may lie lower. Thresholds of attachment aren't checked against measurements."], "members": [{"member": "e⁻ + TiCpH2 → TiCpH⁻ + H", "note": "The doublet of TiCpH⁻ lies too close to its quartet to be sure of its spin.", "ωB97M-V": 2.25, "PBE0-D3(BJ)": 1.95, "r²SCAN-D4": 1.94, "B2GP-PLYP-D3(BJ)": 2.16, "CCSD(T)": 2.29}, {"member": "e⁻ + ZrCpH2 → ZrCpH⁻ + H", "note": "The methods disagree on the spin of ZrCpH⁻: the doublet is lower in ωB97M-V, by up to 0.03 eV. The relaxed ZrCpH⁻ is taken as the quartet in every method.", "ωB97M-V": 2.59, "PBE0-D3(BJ)": 2.2, "r²SCAN-D4": 2.17, "B2GP-PLYP-D3(BJ)": 2.43, "CCSD(T)": 2.43}, {"member": "e⁻ + HfCpH2 → HfCpH⁻ + H", "note": "In the reference determinant of B2GP-PLYP-D3(BJ), HfCpH⁻ is a mixture of spins (⟨S²⟩ is 1.12, against 0.75 for a pure doublet), which makes B2GP-PLYP-D3(BJ) less sure.", "ωB97M-V": 2.8, "PBE0-D3(BJ)": 2.7, "r²SCAN-D4": 2.71, "B2GP-PLYP-D3(BJ)": 2.79, "CCSD(T)": 2.61}, {"member": "e⁻ + MoCpH2 → MoCpH⁻ + H", "ωB97M-V": 1.97, "PBE0-D3(BJ)": 1.84, "r²SCAN-D4": 1.82, "B2GP-PLYP-D3(BJ)": 1.92, "CCSD(T)": 1.85}, {"member": "e⁻ + WCpH2 → WCpH⁻ + H", "note": "The methods disagree on the spin of WCpH2: the doublet is lower in B2GP-PLYP-D3(BJ), by up to 0.05 eV. The relaxed WCpH2 is taken as the quartet in every method. ωB97M-V is 0.35 eV from CCSD(T) for this value, so the main value is unsure. Its own record has more doubts.", "ωB97M-V": 2.34, "PBE0-D3(BJ)": 2.25, "r²SCAN-D4": 2.26, "B2GP-PLYP-D3(BJ)": 1.94, "CCSD(T)": 1.98}, {"member": "e⁻ + AlCpH2 → AlCpH⁻ (rearranged) + H", "note": "AlCpH⁻ has 3 stretched or broken Al–C bonds (2.96, 3.25 Å). So this value isn't comparable with an intact ion's.", "ωB97M-V": 2.19, "PBE0-D3(BJ)": 2.13, "r²SCAN-D4": 2.25, "B2GP-PLYP-D3(BJ)": 2.14, "CCSD(T)": 2.16}, {"member": "e⁻ + SiCpH2 → SiCpH⁻ (rearranged) + H", "note": "SiCpH⁻ has 1 stretched or broken Si–C bond (2.75 Å). So this value isn't comparable with an intact ion's.", "ωB97M-V": 1.63, "PBE0-D3(BJ)": 1.6, "r²SCAN-D4": 1.64, "B2GP-PLYP-D3(BJ)": 1.65, "CCSD(T)": 1.66}], "agreement": {"margin": 0.05, "all methods": {"on_each_member's_sign": {"agree": 7, "disagree": 0}, "on_each_pair's_order": {"agree": 15, "disagree": 5, "too_close_to_tell": 1}}, "PBE0-D3(BJ) against ωB97M-V": {"on_each_member's_sign": {"agree": 7, "disagree": 0}, "on_each_pair's_order": {"agree": 19, "disagree": 1, "too_close_to_tell": 1}, "mean_difference": -0.157, "mean_absolute_difference_as_percent_of_the_mean_size": 7.0, "mean_absolute_difference_in_changes_between_members_as_percent_of_their_mean_size": 32.7}, "r²SCAN-D4 against ωB97M-V": {"on_each_member's_sign": {"agree": 7, "disagree": 0}, "on_each_pair's_order": {"agree": 17, "disagree": 3, "too_close_to_tell": 1}, "mean_difference": -0.14, "mean_absolute_difference_as_percent_of_the_mean_size": 7.1, "mean_absolute_difference_in_changes_between_members_as_percent_of_their_mean_size": 43.9}, "B2GP-PLYP-D3(BJ) against ωB97M-V": {"on_each_member's_sign": {"agree": 7, "disagree": 0}, "on_each_pair's_order": {"agree": 17, "disagree": 2, "too_close_to_tell": 2}, "mean_difference": -0.106, "mean_absolute_difference_as_percent_of_the_mean_size": 4.9, "mean_absolute_difference_in_changes_between_members_as_percent_of_their_mean_size": 32.7}, "CCSD(T) against ωB97M-V": {"on_each_member's_sign": {"agree": 7, "disagree": 0}, "on_each_pair's_order": {"agree": 19, "disagree": 2}, "mean_difference": -0.113, "mean_absolute_difference_as_percent_of_the_mean_size": 5.9, "mean_absolute_difference_in_changes_between_members_as_percent_of_their_mean_size": 36.1}}}]}